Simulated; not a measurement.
{"formula": "MgMnSe2", "space_group": "R3m", "property": "refractive index and optical absorption", "method": {"name": "r²SCAN+rVV10 by independent particles, moved to HSE06's gap, without excitons, local fields, phonons or spin–orbit coupling", "program": "dft", "known_error": "We have no test on magnets, and in our tests on 54 other crystals with direct gaps over 1.2 eV, it missed the refractive index measured below the gap by 3% on average."}, "notes": ["In a magnet one shift for all transitions is crude, and those within an ion's own shell, which colour many such crystals, are missing. Its magnetic order, with its orbitals, has less symmetry than the given structure, and so adds to any difference between polarisations. Domains, or warmth, would average that part out.", "The onsets share the error of HSE06's gap. In our tests on eight chalcogenides of divalent manganese, HSE06 missed the measured gap by 0.3 eV on average, and was about 1 eV too narrow in the one oxide.", "The remaining notes are on the crystal's structure and ground state.", "Without a U, the gap in r²SCAN+rVV10 of a compound with moments on an open d shell can be several times too narrow.", "r²SCAN+rVV10 can choose the wrong magnetic order, or give one to a crystal that really has none."], "caution": "Some of these results are doubtful; see the notes after them.", "values": {"refractive_index_at_long_wavelengths": 2.22, "electronic_permittivity": 4.94, "refractive_index_at_589_nm": 2.34, "refractive_index_at_589_nm_by_polarisation": {"across c": 2.35, "along c": 2.31}, "birefringence_at_long_wavelengths": 0.045, "birefringence_at_589_nm": 0.067, "abbe_number": 13, "onset_of_direct_absorption_at_1_per_μm_eV": 3.28, "onset_above_band_gap_eV": 0.09, "onset_of_direct_absorption_at_10_per_μm_eV": 3.71, "direct_absorption_at_589_nm_per_μm": 0, "efficiency_of_an_ideal_solar_cell_0.5_μm_thick_by_direct_absorption_percent": 2.3}, "structure": {"cell": {"a": 4.156, "c": 20.371}, "sites": [["Mg", "3a", 0, 0, 0], ["Mn", "3a", 0, 0, 0.5], ["Se", "3a", 0, 0, 0.1263], ["Se", "3a", 0, 0, 0.6242]], "relaxed_in": "r²SCAN+rVV10", "starting_structure": "a calculated one from the Alexandria database"}, "ground_state": {"method": "r²SCAN+rVV10", "program": "dft", "energy_above_hull_meV_per_atom": 33, "magnetic_order": "antiferromagnetic"}, "notes_on_the_results": {"notes": ["Every transition is moved up by 0.66 eV, which makes the least direct gap 3.20 eV, as in HSE06. That is also its band gap, to within 0.02 eV.", "The transition across r²SCAN+rVV10's least direct gap is allowed: its Kane energy 2|p|²/m is 1.82 eV, as a mean over polarisations (2.7 across c and 0.00 along c).", "Some polarisation reaches 1 per μm at 3.21 eV, and at 3.54 eV all of them do, a spread of 0.32 eV. By axis, it is first reached at 3.24 eV across c and 3.51 eV along c.", "Up to 10 eV, the mean ε₂, smoothed by 0.1 eV, has peaks of 4.3 at 4.6 eV and 7.4 at 6.9 eV.", "Sunlight (AM1.5G) offers 1.1 mA/cm² above the band gap of 3.19 eV, of which a film 500 nm thick on a mirror, with no reflection at its front, absorbs 0.9. With only the radiative loss of a perfect absorber with that gap, a film's efficiency would be 2.3%.", "The order of its spins splits polarisations that the given structure makes alike, so the spread of the onsets is unsure, and the birefringence may owe something to that order.", "The remaining notes are on the crystal's structure and ground state.", "A non-collinear magnetic order, of which none was calculated, is likely to be lower.", "In its magnetic order, a distortion strains the crystal by up to 0.4%, which is averaged out in the structure that is given."]}, "run_times": {"this_property": ["HSE06 single point with band energies (8 atoms, 36 k-points, bands at 4 k-points, spin-polarised): 46 s on 16 vCPUs (AMD EPYC).", "r²SCAN+rVV10 single point with independent-particle optics (8 atoms, 192 k-points, 96-point k-mesh for the optics, 105 bands, k·p interpolation between the k-points, spin-polarised): 47 s on 16 vCPUs (AMD EPYC).", "r²SCAN+rVV10 single point with independent-particle optics (8 atoms, 192 k-points, 1 k-point for the optics, 27 empty bands, spin-polarised): 33 s on 16 vCPUs (AMD EPYC).", "Together these used 34 vCPU-minutes."]}}